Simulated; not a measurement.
{"formula": "TiNb3In2C2", "space_group": "P3m1", "property": "relaxed structure and formation energy", "method": {"name": "r²SCAN", "program": "dft", "known_error": "On alloys and other crystals with few anions or none in our tests, it missed measured formation enthalpies by 0.05 eV per atom and volumes by 1.5% on average. Its competing phases and elements may have used any of our builds. Put on one zero, their energies agreed within 0.13 meV per atom in nine of ten, but about one magnetic run in fifty ended in another state."}, "notes": ["A learned potential took the relaxation's first steps, and DFT finished it. No distortion of lower symmetry was looked for, except any that an order of spins or orbitals brings, so the crystal may be unstable against one.", "The hull is built from a list of measured and predicted phases of these elements, in the same method. Most of those were relaxed by a learned potential and then loosely by DFT, which in a few left the potential's cell as it was.", "In our tests the cohesive energies of 22 transition metals missed by 0.4 eV per atom on average, and a compound carries its elements' errors in proportion.", "The states at the Fermi level are averaged over about 0.1 eV.", "A label such as Nb1 counts that element's sites, in the structure's order.", "The formation energy is relative to ω-Ti (lower in r²SCAN than its usual form), bcc Nb, tetragonal In and graphite.", "Our list of phases has no other structure of this formula, so none was compared."], "structure": {"cell": {"a": 3.156, "c": 14.447}, "sites": [["Ti", "1a", 0, 0, 0], ["Nb", "1a", 0, 0, 0.3349], ["Nb", "1b", "1/3", "2/3", 0.5014], ["Nb", "1b", "1/3", "2/3", 0.8381], ["In", "1a", 0, 0, 0.6699], ["In", "1b", "1/3", "2/3", 0.1661], ["C", "1c", "2/3", "1/3", 0.4179], ["C", "1c", "2/3", "1/3", 0.9249]], "relaxed_in": "r²SCAN", "before_relaxation": {"source": "a calculated one from the Open Quantum Materials Database", "space_group": "P3m1", "cell": {"a": 3.173, "c": 14.488}, "sites": [["Ti", "1a", 0, 0, 0], ["Nb", "1a", 0, 0, 0.3345], ["Nb", "1b", "1/3", "2/3", 0.5015], ["Nb", "1b", "1/3", "2/3", 0.8385], ["In", "1a", 0, 0, 0.6701], ["In", "1b", "1/3", "2/3", 0.1655], ["C", "1c", "2/3", "1/3", 0.4178], ["C", "1c", "2/3", "1/3", 0.9249]]}}, "values": {"formation_energy_eV_per_atom": -0.604, "energy_above_hull_meV_per_atom": 0, "cohesive_energy_eV_per_atom": 6.1, "band_gap_eV": 0.0, "states_at_fermi_level_per_eV_per_atom": 0.32, "unenhanced_sommerfeld_coefficient_mJ_per_K2_per_mol_of_atoms": 0.75, "density_g_per_cm3": 7.73, "volume_Å3_per_atom": 15.57, "magnetic_order": "none", "dimensions_of_bonding": 3, "is_polar": true, "nearest_neighbours_Å": {"Ti–C": 2.12, "Nb–C": 2.18, "Ti–In": 3.01, "Nb–In": 3.04}, "neighbours": {"Ti": "3 C at 2.12 Å, 3 Nb at 2.97 Å, 3 In at 3.01 Å and 6 Ti at 3.16 Å", "Nb1 and Nb2": "3 C at 2.18 Å, 9 Nb at 3.02 to 3.16 Å and 3 In at 3.04 Å", "Nb3": "3 C at 2.21 Å, 3 Ti at 2.97 Å, 3 In at 3.04 Å and 6 Nb at 3.16 Å", "In1": "6 Nb at 3.04 Å and 6 In at 3.16 Å [anticuboctahedron]", "In2": "3 Ti at 3.01 Å, 3 Nb at 3.04 Å and 6 In at 3.16 Å [anticuboctahedron]", "C1": "6 Nb at 2.18 Å [CNb₆ octahedron]", "C2": "3 Ti at 2.12 Å and 3 Nb at 2.21 Å [CTi₃Nb₃ octahedron, angles 86 to 96°]"}, "lowest_mixture_of_other_formulas": [{"formula": "Nb2InC", "space_group": "P6_3/mmc", "share_of_atoms": 0.5, "formation_energy_eV_per_atom": -0.525, "structure_is_from": "the Materials Project"}, {"formula": "TiNbInC", "space_group": "P-6m2", "share_of_atoms": 0.5, "formation_energy_eV_per_atom": -0.682, "structure_is_from": "OQMD"}], "energy_above_that_mixture_meV_per_atom": 0}, "notes_on_the_results": {"notes": ["Through its 3 C, Ti shares edges with 3 Nb, and corners with 6 Ti (Ti–C–Ti 96°) and 3 Nb. Through their 3 C, Nb1 and Nb2 each share edges with 3 Nb, and corners with 9 Nb (Nb–C–Nb 92 to 180°). Through its 3 C, Nb3 shares edges with 3 Ti, and corners with 3 Ti and 6 Nb (Nb–C–Nb 91°). That count leaves out In.", "The relaxed crystal is itself among the listed phases, one from OQMD.", "No lower state came from starting with parallel or opposed spins."]}, "run_times": {"relaxation_and_ground_state": ["The learned potential PET-MAD, first guess at the structure, which DFT may not use (8 atoms): 16 s on 4 vCPUs (AMD EPYC).", "r²SCAN single point, 7 runs: from 8 s (8 atoms, 288 k-points, light settings) to 24 s (16 atoms, 144 k-points, spin-polarised, light settings) on 4 vCPUs (AMD EPYC), summing to 1.9 min.", "r²SCAN single point, 2 runs (16 atoms, 144 k-points, spin-polarised, light settings): 16 s each on 16 vCPUs (AMD EPYC).", "r²SCAN relaxation (8 atoms, 288 k-points, 5 steps): 21 s on 4 vCPUs (AMD EPYC).", "r²SCAN single point with band energies (8 atoms, 441 k-points, bands at 192 k-points): 12 s on 16 vCPUs (AMD EPYC).", "Together these used 22 vCPU-minutes."]}}